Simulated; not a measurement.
{"formula": "KGaBr6", "space_group": "P1", "property": "band gap", "method": {"name": "HSE06, without phonons or spin–orbit coupling, but for the values that name the coupling", "program": "dft", "known_error": "In our tests on 31 oxides and halides of Zn, Cd, Ga, In, Ge, Sn or Sb, HSE06's gap was nearly always narrower than the measured one, by 0.55 eV on average."}, "notes": ["HSE06's band edges were sought on its k-mesh, at points where the ground state's bands lie at or near their edges, and where its own levels pointed to a narrower gap. So a place that symmetry doesn't fix is usually taken from those bands, and is only rough.", "Coordinates of k are in the reciprocal axes of the conventional cell."], "caution": "The crystal's structure or ground state is in some doubt; see the notes after the results.", "values": {"band_gap_eV": 3.33, "gap_type": "indirect", "valence_top_at": "near k = (−0.52, 0.44, 0.13)", "conduction_bottom_at": "near k = (0.14, −0.08, 0.24)", "least_direct_gap_eV": 3.39, "least_direct_gap_at": "near k = (0.25, −0.25, 0)", "band_gap_with_spin_orbit_eV": 3.24}, "structure": {"cell": {"a": 5.73, "b": 6.87, "c": 7.692, "alpha": 83.21, "beta": 105.72, "gamma": 113.04}, "sites": [["K", "1a", 0, 0, 0], ["Ga", "1a", 0.1387, 0.9339, 0.5344], ["Br", "1a", 0.2699, 0.7739, 0.3515], ["Br", "1a", 0.2139, 0.5422, 0.9122], ["Br", "1a", 0.475, 0.1131, 0.7798], ["Br", "1a", 0.5807, 0.5021, 0.1299], ["Br", "1a", 0.9623, 1.1727, 0.3731], ["Br", "1a", 0.8182, 0.6599, 0.6613]], "relaxed_in": "r²SCAN+rVV10", "starting_structure": "a calculated one from the Open Quantum Materials Database"}, "ground_state": {"method": "r²SCAN+rVV10", "program": "dft", "energy_above_hull_meV_per_atom": 28, "band_gap_eV": 2.45, "magnetic_order": "none"}, "notes_on_the_results": {"notes": ["The gap with spin–orbit coupling is HSE06's, less the 0.09 eV that the coupling takes from the gap in r²SCAN on this structure.", "The remaining notes are on the crystal's structure and ground state.", "The crystal's relaxation moved far from the starting structure."]}, "run_times": {"this_property": ["HSE06 single point with band energies (8 atoms, 48 k-points, bands at 9 k-points): 21 s on 16 vCPUs (Intel Xeon).", "r²SCAN single point (8 atoms, 48 k-points): 10 s on 4 vCPUs (Intel Xeon).", "r²SCAN single point (8 atoms, 168 k-points): 11 s on 16 vCPUs (Intel Xeon).", "r²SCAN single point with band energies, 2 runs (8 atoms, 48 k-points): 6 s (bands at 84 k-points) and 8 s (bands at 155 k-points) on 16 vCPUs (Intel Xeon).", "r²SCAN single point with band energies (8 atoms, 48 k-points, bands at 15 k-points): 6 s on 4 vCPUs (AMD EPYC).", "r²SCAN+SOC single point with band energies (8 atoms, 48 k-points, with a search for the band edges over many further k-points): 41 s on 16 vCPUs (Intel Xeon).", "Together these used 24 vCPU-minutes.", "Of these, the runs added for a study of the band edges with spin–orbit coupling (methods run: r²SCAN, r²SCAN+SOC) used 19 vCPU-minutes.", "A calculation may also rest on runs that weren't added for it."]}}